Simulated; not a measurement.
{"formula": "SrCuF4", "space_group": "I4_1/a", "property": "orbital make-up of the electronic states", "method": {"name": "r²SCAN+U (U = 3 eV on Cu), with Löwdin's projections of the states", "program": "our DFT code", "known_error": "In our tests on eleven compounds of Cr to Ni, VASP's U, which acts on other orbitals than our DFT code's, gave the d states 1 to 9 points more of the valence edge, in one made the lowest empty state another band's, and moved the d states' centre up by up to 0.4 eV and the anion's p down by up to 0.6 in the five where those were compared, while another choice of orbitals often changes a share by 10 to 60% of itself."}, "notes": ["Our DFT code projects the states on free atoms' orbitals, made orthogonal by Löwdin's method, and our own script averages over energy, so counts and shares are approximate.", "A shell's centre is the mean energy of the middle 80% of its filled states, over all its element's atoms, and its marks are the means around their 10% and 90% points. Its count includes its share of the bonds, so a formally empty shell has one too.", "What a shell has below the lowest energy that is counted, as in the 2s bands of N, O and F, is left out, so its count can be short.", "Energies are from the valence-band top, and states are counted down to −12 eV. A shell may have gaps between its marks, so its centre is a mean and needn't be a level. Weight in a distant band can pull a mark far out, and the centre too.", "The U lowers the filled states of the shell that it acts on and raises the empty ones, so these figures depend on its size.", "The shares of the highest filled and the lowest empty state are means over any states that are degenerate with them. Those within 0.3 eV can differ, since a flatter band nearby can outweigh that state.", "The rest of the states lies in shells that aren't named, such as most elements' outer s, or in no orbital, as between the atoms. Most metals' empty p shells aren't projected on, so their neighbours' counts and shares take in part of that weight.", "The empty d shell of Sr is projected on for the shares, and not for the counts.", "The d shell of Sr is wide enough to take in part of the neighbours' states, so its weight in the filled states can be too high.", "The remaining notes are on the crystal's structure and ground state.", "In our tests on five chlorides and bromides, the gap in r²SCAN with a U was up to 1.5 eV too narrow. We have tested no fluoride, whose gap may be several eV too narrow.", "r²SCAN+U can choose the wrong magnetic order, or give one to a crystal that really has none."], "caution": "The crystal's structure or ground state is in some doubt; see the notes after the results.", "structure": {"origin_choice": 2, "cell": {"a": 5.634, "c": 10.885}, "sites": [["Sr", "4a", 0, 0.25, 0.125], ["Cu", "4b", 0, 0.25, 0.625], ["F", "16f", 0.1374, 0.0357, 0.3175]], "relaxed_in": "r²SCAN+U (U = 3 eV on Cu)", "starting_structure": "a calculated one from the Alexandria database"}, "values": {"filled_shells": {"Cu 3d": {"electrons_per_atom": 9.1, "centre_eV": -2.15, "lower_mark_eV": -4.2, "upper_mark_eV": -0.2}, "F 2p": {"electrons_per_atom": 5.7, "centre_eV": -1.76, "lower_mark_eV": -3.5, "upper_mark_eV": -0.3}}, "shares_within_0.3_eV_of_the_valence_band_top_percent": {"F 2p": 57, "Cu 3d": 41, "Sr 4d": 1, "the rest": 2}, "shares_within_0.3_eV_of_the_conduction_band_bottom_percent": {"Cu 3d": 78, "F 2p": 18, "Sr 4d": 1, "the rest": 3}, "shares_of_the_highest_filled_state_percent": {"F 2p": 56, "Cu 3d": 42, "Sr 4d": 1, "the rest": 1}, "shares_of_the_lowest_empty_state_percent": {"Cu 3d": 79, "F 2p": 17, "Sr 4d": 1, "the rest": 3}}, "ground_state": {"method": "r²SCAN+U", "program": "our DFT code", "energy_above_hull_meV_per_atom": 69, "magnetic_order": "antiferromagnetic", "kind_of_order_is_decided_in_this_method": false}, "notes_on_the_results": {"notes": ["The remaining notes are on the crystal's structure and ground state.", "The crystal lies 69 meV per atom above another structure of this formula, a measured one (COD 1534089) in space group I4/mcm.", "The magnetic order is undecided, since the lowest states are too close to rank with confidence.", "The gap depends on the order: in r²SCAN+U and on the same k-points, another state, with a net moment of 1.0 μB per formula unit, has a gap that is 0.08 eV narrower.", "The electrons with a U may settle in several states, and this is the lowest that a search found in this cell."]}, "run_times": {"this_property": ["Our DFT code, r²SCAN+U single point with density of states, 2 runs (12 atoms, 5×5×5 k-mesh, 11×11×11 k-mesh for the density of states, spin-polarised): 32 to 34 s each on 16 vCPUs (AMD EPYC).", "Of these, the runs added for the analysis of the shells (methods run: r²SCAN+U) used 8.5 vCPU-minutes.", "Of these, the runs added for the analysis of the band edges (methods run: r²SCAN+U) used 9.1 vCPU-minutes.", "A calculation may also rest on runs that weren't added for it."]}}